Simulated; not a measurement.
{"formula": "Sr2Cu4GaSi3", "space_group": "P-4m2", "property": "plasma frequency and Fermi velocity", "method": {"name": "r²SCAN", "program": "The DFT code and BoltzTraP2 26.3.1", "known_error": "In our tests on 28 metals, its plasma frequencies missed the measured ones by 13% in the median and were mostly too high, most of all in the magnets Fe and FeSn, at 1.7 and 2.6 times the measured."}, "notes": ["BoltzTraP2 interpolated the bands from 288 irreducible k-points. The sums over the Fermi surface are at 300 K, without spin–orbit coupling. The plasma frequency is Drude's, unscreened. All electrons are taken to have one mean free path λ, which isn't calculated. Correlations that make electrons heavier are left out."], "values": {"plasma_frequency_eV": 5.58, "rms_fermi_velocity_1e5_m_per_s": 7.43, "resistivity_times_mean_free_path_1e-16_ohm_m2": 12.0, "lowest_plasma_frequency_eV": 4.85, "highest_plasma_frequency_eV": 5.91, "resistivity_times_mean_free_path_along_best_axis_1e-16_ohm_m2": 10.6, "resistivity_times_mean_free_path_along_worst_axis_1e-16_ohm_m2": 16.6}, "structure": {"cell": {"a": 4.165, "c": 10.097}, "sites": [["Sr", "2g", 0, 0.5, 0.2452], ["Cu", "1a", 0, 0, 0], ["Cu", "1b", 0.5, 0.5, 0], ["Cu", "2g", 0, 0.5, 0.633], ["Ga", "1c", 0.5, 0.5, 0.5], ["Si", "1d", 0, 0, 0.5], ["Si", "2g", 0, 0.5, 0.8775]], "relaxed_in": "r²SCAN", "starting_structure": "a calculated one from the Alexandria database"}, "ground_state": {"method": "r²SCAN", "program": "dft", "energy_above_hull_meV_per_atom": 57, "magnetic_order": "none"}, "notes_on_the_results": {"notes": ["The plasma frequency is 5.91 eV in the ab plane and 4.85 along c, with a root mean square of 5.58. On their own k-mesh, these sums have 0.38 states per eV and atom at the Fermi level.", "The resistivity times λ is 10.6 × 10⁻¹⁶ Ω m² in the ab plane and 16.6 along c, with a harmonic mean of 12.0."]}, "run_times": {"this_property": ["r²SCAN single point with band energies (10 atoms, 256 k-points, bands at 50 k-points): 26 s on 4 vCPUs (AMD EPYC).", "r²SCAN single point with band energies, 4 runs (10 atoms, 256 k-points): from 13 s (bands at 288 k-points) to 24 s (bands at 320 k-points) on 16 vCPUs (AMD EPYC), summing to 74 s.", "BoltzTraP2, band interpolation and Boltzmann transport, 3 runs (10 atoms, 6 bands): from 5 s (50 irreducible k-points) to 8 s (288 irreducible k-points) on 4 vCPUs (AMD EPYC), summing to 20 s.", "Together these used 23 vCPU-minutes."]}}